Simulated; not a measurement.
{"formula": "Sc2Se3", "space_group": "Fddd", "property": "elastic stiffness", "method": {"name": "r²SCAN, from the stresses under strains of about 1% with the atoms relaxed, at 0 K", "program": "dft", "known_error": "In our tests of r²SCAN on semiconductors and insulators without moments, the bulk modulus was typically 6% from the measured one (167 crystals), and the shear modulus 4%, mostly too high (57)."}, "notes": ["The constants are the independent ones, in Voigt's notation, with x along a and y in the plane of a and b.", "The first three moduli are a polycrystal's, as Hill's means of Reuss's and Voigt's bounds, and they give the sound speeds and the Debye temperature. The hydrostatic bulk modulus is a single crystal's, in the limit of zero pressure. The minimum conductivity is Cahill's estimate of what vibrations alone would carry in the same solid fully disordered, at high temperature, and isn't the crystal's.", "An elastically stable crystal can still have unstable vibrations."], "structure": {"origin_choice": 2, "cell": {"a": 7.724, "b": 10.882, "c": 23.079}, "sites": [["Sc", "16g", 0.125, 0.125, 0.042], ["Sc", "16g", 0.125, 0.125, 0.3762], ["Se", "16e", 0.3703, 0.125, 0.125], ["Se", "32h", 0.1199, 0.3722, 0.2066]], "relaxed_in": "r²SCAN", "starting_structure": "a calculated one from the Materials Project"}, "values": {"bulk_modulus_GPa": 51.7, "shear_modulus_GPa": 35.4, "young_modulus_GPa": 86.5, "poisson_ratio": 0.22, "elastically_stable": true, "elastic_constants_GPa": {"C11": 87.8, "C12": 27.3, "C13": 33.4, "C22": 107, "C23": 20.6, "C33": 108, "C44": 31.9, "C55": 39.4, "C66": 33.6}, "density_g_per_cm3": 4.48, "hydrostatic_bulk_modulus_GPa": 51.6, "bulk_modulus_bounds_GPa": [51.6, 51.8], "shear_modulus_bounds_GPa": [35.1, 35.8], "universal_anisotropy_index": 0.11, "bulk_over_shear_modulus": 1.46, "young_moduli_along_x_y_z_GPa": [73.3, 97.4, 94.7], "linear_compressibilities_along_x_y_z_per_TPa": [7.2, 6.39, 5.79], "longitudinal_sound_speed_km_per_s": 4.7, "transverse_sound_speed_km_per_s": 2.81, "mean_sound_speed_km_per_s": 3.11, "debye_temperature_K": 320, "minimum_lattice_thermal_conductivity_W_per_m_K": 0.69}, "measured": ["Measured: density 4.55 g/cm³ (Sc2S3 type, orthorhombic, 298 K)."], "ground_state": {"method": "r²SCAN", "program": "dft", "energy_above_hull_meV_per_atom": 0, "magnetic_order": "none"}, "notes_on_the_results": {"notes": ["The remaining notes are on the crystal's structure and ground state.", "At its size, the gap in r²SCAN is typically 20 to 40% too narrow, by our tests, and can be under half the real one."]}, "run_times": {"this_property": ["r²SCAN relaxation in a fixed cell for the elastic constants, 7 runs (20 atoms, 135 k-points): from 31 s (3 steps) to 3.0 min (5 steps) on 16 vCPUs (AMD EPYC), summing to 13 min."]}}